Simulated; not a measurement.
{"formula": "HfTi4Se8", "space_group": "R-3m", "property": "Bader charges", "method": {"name": "r²SCAN, with Bader's analysis of the density", "program": "our DFT code", "known_error": "In our tests on over 100 crystals, our DFT code's and VASP's mean charges of an element differed by 0.01 e in the median, and by about 0.3 e at most, in perchlorates, where our DFT code's match a calculation with all the electrons."}, "notes": ["Sites are numbered by element in the order of the structure's list, and are given only where an element's atoms differ by 0.05 e or more.", "A Bader charge is not an oxidation state: in a salt it's usually smaller, and in an alloy it also counts how the atoms share the space.", "Our own script averages the atoms' charges, and gives any maximum of the density on a bond between two like atoms of a non-metal or metalloid to those atoms.", "Electrons between the atoms, as in an electride, count as an atom's unless the density has a maximum there.", "The values leave out spin–orbit coupling.", "The remaining notes are on the crystal's structure and ground state.", "Without a U, r²SCAN can turn an insulating sulfide or selenide with moments into a metal, as r²SCAN did GaV₄S₈ in our tests, though most such metals had no gap in HSE06 either.", "r²SCAN can give a metal moments that are too large, or that the real one lacks, and can choose the wrong order."], "structure": {"cell": {"a": 7.276, "c": 18.519}, "sites": [["Hf", "3a", 0, 0, 0], ["Ti", "3b", 0, 0, 0.5], ["Ti", "9d", 0.5, 0, 0.5], ["Se", "6c", 0, 0, 0.2456], ["Se", "18h", 0.1635, 0.8365, 0.5834]], "relaxed_in": "r²SCAN", "starting_structure": "a calculated one from the Alexandria database"}, "values": {"mean_charges_e": {"Hf": 2.02, "Ti": 1.62, "Se": -1.06}, "charges_of_unlike_sites_e": {"Se1": -0.97, "Se2": -1.09}, "mean_basin_volumes_Å3": {"Hf": 13.3, "Ti": 10.2, "Se": 28.6}}, "ground_state": {"method": "r²SCAN", "program": "our DFT code", "energy_above_hull_meV_per_atom": 47, "magnetic_order": "ferrimagnetic"}, "run_times": {"this_property": ["Our DFT code, r²SCAN single point with Bader charges (13 atoms, 400 k-points, spin-polarised): 2.2 min on 16 vCPUs (Intel Xeon)."]}}